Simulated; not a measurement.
{"formula": "RhF5", "space_group": "C2/c", "property": "magnetic ground state among collinear orders", "method": {"name": "r²SCAN+rVV10", "program": "dft", "known_error": "On insulators without a U in our tests, it told rightly whether a magnet has a net moment or is an antiferromagnet in 124 of 135, missed measured ordered moments by 0.4 μB on average, and gave an order to 9 of 22 that really have none. Its competing phases and elements may have used any of our builds. Put on one zero, their energies agreed within 0.13 meV per atom in nine of ten, but about one magnetic run in fifty ended in another state."}, "notes": ["The moments are spins alone, and a site's is that within a sphere whose radius is about 0.4 of its atom's shortest bond. That holds only a third to three quarters of a 4d or 5d ion's spin.", "A label such as F2 counts that element's sites, in the structure's order.", "Without a U, the gap in r²SCAN+rVV10 of a compound with moments on an open d shell can be several times too narrow."], "caution": "Some of these results are doubtful; see the notes after them.", "structure": {"cell": {"a": 9.41, "b": 4.805, "c": 7.092, "beta": 112.27}, "sites": [["Rh", "4a", 0, 0, 0], ["F", "4e", 0, 0.1729, 0.25], ["F", "8f", 0.0952, 0.3147, 0.9537], ["F", "8f", 0.1911, 0.1445, 0.6386]], "relaxed_in": "r²SCAN+rVV10", "starting_structure": "a calculated one from the Alexandria database"}, "values": {"magnetic_order": "antiferromagnetic", "kind_of_order_is_decided_in_this_method": true, "net_moment_μB_per_formula_unit": 0.0, "site_moments_μB": {"Rh": [0.92, -0.92], "F2": [0.15, -0.15], "F3": [0.21, -0.21]}, "list_of_orders": [{"order": "the ground state's order (spins opposed in all of the Rh–Rh pairs at 3.55 Å, none at 4.80 Å and half at 5.28 Å)", "energy_meV_per_magnetic_atom": -3.2}, {"order": "spins opposed in all of the Rh–Rh pairs at 3.55 Å, all at 4.80 Å and half at 5.28 Å", "energy_meV_per_magnetic_atom": -2.8}, {"order": "spins opposed in half of the Rh–Rh pairs at 3.55 Å, none at 4.80 Å and 1/4 at 5.28 Å", "energy_meV_per_magnetic_atom": -1.1}, {"order": "spins opposed in half of the Rh–Rh pairs at 3.55 Å, all at 4.80 Å and half at 5.28 Å", "energy_meV_per_magnetic_atom": -0.8}, {"order": "parallel spins", "energy_meV_per_magnetic_atom": 0}]}, "ground_state": {"method": "r²SCAN+rVV10", "program": "dft", "energy_above_hull_meV_per_atom": 39}, "notes_on_the_results": {"notes": ["By their coarse meshes of k-points, the list's energies can be several meV off.", "The crystal lies 39 meV per atom above another structure of this formula, a measured one (COD 4343680) in space group P2_1/c.", "Spins are opposed in all of the Rh–Rh pairs at 3.55 Å and in none at 4.81 Å. The spins form alternating (1 0 −1) layers, 3.3 Å apart.", "This is the lowest state found from 15 collinear starts. The list's distances and energies, per Rh, are from rougher runs with fewer k-points, on the structure relaxed from parallel spins. With the two compared states relaxed and with the full k-points, this state lies 3.6 meV per Rh below parallel spins. The list leaves out further states, from −0.5 up.", "The ground state leaves out spin–orbit coupling, which is strong on Rh, and can change or remove the moments, and with them the order and any gap."]}}